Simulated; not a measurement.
{"formula": "Mo", "space_group": "Im-3m", "property": "sound speeds, the Debye temperature, and rough estimates of the thermal conductivity", "method": {"name": "Christoffel's equation for sound, starting from the crystal as relaxed in r²SCAN", "program": "VASP 6.6.1", "run_in": "r²SCAN", "by_quantity": ["Debye temperature, longitudinal speed of sound, transverse speed of sound: r²SCAN, from the elastic constants"], "in_general": "The elastic constants, from strained cells in the ground state's own method, give the speeds and the Debye temperature. Cahill's model gives the conductivity of a glass, and Slack's formula a rough one for the crystal, with no scattering calculated and the anharmonicity guessed from Poisson's ratio. In our test on 51 measured crystals, with r²SCAN's elastic constants, Slack's was typically off by a factor of 2.6, either way. The ground state's own program gives the stresses. Our own scripts fit the elastic constants to them, and apply the published formulas."}, "structure": {"cell": {"a": 3.151}, "sites": [["Mo", "2a", 0, 0, 0]], "relaxed_in": "r²SCAN", "starting_structure": "a measured one from the Crystallography Open Database"}, "values": {"longitudinal_sound_speed_of_a_polycrystal_in_km/s": 6.58, "shear_sound_speed_of_a_polycrystal_in_km/s": 3.51, "Debye_mean_of_the_sound_speeds_in_km/s": 3.91, "highest_sound_speed_in_any_direction_in_km/s": 6.95, "lowest_sound_speed_in_any_direction_in_km/s": 3.22, "acoustic_impedance_of_a_polycrystal_in_MRayl": 67.0, "Debye_temperature_from_the_elastic_constants_in_K": 465, "least_lattice_thermal_conductivity_at_300_K_by_Cahill's_model_in_W/(m_K)": 1.03, "lattice_thermal_conductivity_at_300_K_by_Slack's_formula_in_W/(m_K)": null}, "notes_on_the_results": {"notes": ["Sound, from the elastic constants by VASP's r²SCAN: in a polycrystal 6.58 km/s lengthwise and 3.51 in shear, from a bulk modulus of 274 GPa, a shear modulus of 126 GPa and a density of 10.18 g/cm³. Its acoustic impedance is 67.0 MRayl.", "The three waves' speeds in km/s are 6.95, 3.22 and 3.22 along a. Over all directions they range from 3.22 to 6.95.", "Debye temperature: 465 K, from a mean speed of 3.91 km/s, which is over the single crystal's directions and weights the slowest waves most.", "Cahill's model gives 1.03 W/(m K) at 300 K for the conductivity that its lattice would have as a glass, which is roughly the least that it could have.", "In r²SCAN it is a metal, whose electrons carry and scatter heat, so Slack's estimate is left out."]}, "run_times": {"this_calculation": ["The learned potential PET-OMat, finite-difference Hessian to precondition DFT's relaxation, 2 runs (1 atom): 1 s each on 4 vCPUs (Intel Xeon).", "VASP, r²SCAN relaxation in a fixed cell for the elastic constants, 2 runs (1 atom, 30×30×30 k-mesh, 1 step): 2.4 to 3.4 min each on 16 vCPUs.", "Together these used 93 vCPU-minutes."]}}